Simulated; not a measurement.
{"series": "Mn adatoms on Al(111), under strain", "what_changes": "the biaxial strain", "about": "These values are gathered from the members' own records, and the series may have further members that aren't given here. A pair of members is compared in the methods that have both. The methods disagree on it if two put it in opposite orders, each by more than any stated margin, and it's otherwise too close to tell if one is within that margin. Signs are counted likewise. A percentage is null where the mean size is within the margin. Agreement between methods doesn't show that they're right.", "quantities": [{"quantity": "barrier for hopping, in the easiest direction, in eV", "methods_and_checks": [{"for": ["3% of biaxial compression", "1.5% of biaxial compression", "1.5% of biaxial tension", "3% of biaxial tension"], "about": "Plane-wave PAW in the DFT code. Sites and paths were searched on a learned potential that was corrected to each member's first method, and were converged in every semilocal one, while any hybrid's values are single points. A barrier for hopping is the highest saddle on the lowest route that was found from the adatom's lowest site to a copy of it, less that site's energy. On flat faces, mostly of metals, r²SCAN+rVV10's barriers have a median error of 26% against 87 measurements, which misses our mark of 20%. No strained, capped, alloyed or partly covered metal was among them."}, {"for": ["no strain"], "about": "Plane-wave PAW in the DFT code. Sites and paths were searched on a learned potential that was corrected to each member's first method, and were converged in every semilocal one, while any hybrid's values are single points. A barrier for hopping is the highest saddle on the lowest route that was found from the adatom's lowest site to a copy of it, less that site's energy. On flat faces, mostly of metals, r²SCAN+rVV10's barriers have a median error of 26% against 87 measurements, which misses our mark of 20%."}], "members": [{"member": "3% of biaxial compression", "r²SCAN+rVV10": 0.032, "PBEsol": 0.034, "RPBE": 0.023}, {"member": "1.5% of biaxial compression", "r²SCAN+rVV10": 0.034, "PBEsol": 0.038, "RPBE": 0.028}, {"member": "no strain", "r²SCAN+rVV10": 0.037, "PBEsol": 0.043, "RPBE": 0.034}, {"member": "1.5% of biaxial tension", "r²SCAN+rVV10": 0.044, "PBEsol": 0.05, "RPBE": 0.039}, {"member": "3% of biaxial tension", "note": "Its own record lists a doubt, and the adatom is only metastable on the surface.", "r²SCAN+rVV10": 0.048, "PBEsol": 0.114, "RPBE": 0.068}], "agreement": {"margin": 0.02, "all methods": {"on_each_member's_sign": {"agree": 5, "disagree": 0}, "on_each_pair's_order": {"agree": 0, "disagree": 0, "too_close_to_tell": 10}}, "PBEsol against r²SCAN+rVV10": {"on_each_member's_sign": {"agree": 5, "disagree": 0}, "on_each_pair's_order": {"agree": 0, "disagree": 0, "too_close_to_tell": 10}, "mean_difference": 0.0168, "mean_absolute_difference_as_percent_of_the_mean_size": 43.1, "mean_absolute_difference_in_changes_between_members_as_percent_of_their_mean_size": null}, "RPBE against r²SCAN+rVV10": {"on_each_member's_sign": {"agree": 5, "disagree": 0}, "on_each_pair's_order": {"agree": 0, "disagree": 0, "too_close_to_tell": 10}, "mean_difference": -0.0006, "mean_absolute_difference_as_percent_of_the_mean_size": 22.1, "mean_absolute_difference_in_changes_between_members_as_percent_of_their_mean_size": null}}}, {"quantity": "adsorption energy, in eV", "methods_and_checks": ["Plane-wave PAW in the DFT code. Sites and paths were searched on a learned potential that was corrected to each member's first method, and were converged in every semilocal one, while any hybrid's values are single points. An adsorption energy is from the clean slab and the free atom, and is negative where the atom binds. Against 26 measured adsorption energies of metal atoms, nearly all on metals, r²SCAN+rVV10's median error is 26% (0.53 eV; always guessing the measured median gives 15%), and it binds too strongly in 21. That misses our mark of 10%."], "members": [{"member": "3% of biaxial compression", "r²SCAN+rVV10": -1.925, "PBEsol": -2.362, "RPBE": -1.717}, {"member": "1.5% of biaxial compression", "r²SCAN+rVV10": -2.092, "PBEsol": -2.511, "RPBE": -1.857}, {"member": "no strain", "r²SCAN+rVV10": -2.138, "PBEsol": -2.514, "RPBE": -1.849}, {"member": "1.5% of biaxial tension", "r²SCAN+rVV10": -2.168, "PBEsol": -2.572, "RPBE": -1.933}, {"member": "3% of biaxial tension", "note": "Its own record lists a doubt, and the adatom is only metastable on the surface.", "r²SCAN+rVV10": -2.236, "PBEsol": -2.676, "RPBE": -1.967}], "agreement": {"margin": 0.02, "all methods": {"on_each_member's_sign": {"agree": 5, "disagree": 0}, "on_each_pair's_order": {"agree": 9, "disagree": 0, "too_close_to_tell": 1}}, "PBEsol against r²SCAN+rVV10": {"on_each_member's_sign": {"agree": 5, "disagree": 0}, "on_each_pair's_order": {"agree": 9, "disagree": 0, "too_close_to_tell": 1}, "mean_difference": -0.415, "mean_absolute_difference_as_percent_of_the_mean_size": 19.7, "mean_absolute_difference_in_changes_between_members_as_percent_of_their_mean_size": 23.1}, "RPBE against r²SCAN+rVV10": {"on_each_member's_sign": {"agree": 5, "disagree": 0}, "on_each_pair's_order": {"agree": 9, "disagree": 0, "too_close_to_tell": 1}, "mean_difference": 0.247, "mean_absolute_difference_as_percent_of_the_mean_size": 11.7, "mean_absolute_difference_in_changes_between_members_as_percent_of_their_mean_size": 28.1}}}]}